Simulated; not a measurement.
{"formula": "C", "space_group": "P6_3/mmc", "property": "dilute substitutional solute", "of": {"solute": "Rh"}, "method": {"name": "r²SCAN+rVV10 supercell, relaxed in a fixed cell and corrected for its strain", "program": "dft", "known_error": "In pure non-magnetic metals, plain r²SCAN missed 22 measured heats of solution by 0.13 eV on average and up to 0.5, 32 changes of volume by 0.6 Å³ and up to 3.8, with transition metals' the worst, and 18 bindings with a vacancy by 0.07 eV and up to 0.2, and all three heats at saturation were 0.3 to 0.7 eV too high."}, "notes": ["One atom of Rh took the place of one of C in a supercell of 80 atoms that repeats every 9.3 Å, and the atoms were relaxed in the fixed cell. Each of two unlike sites was calculated.", "No site between the atoms was calculated. Each relaxation kept its starting symmetry, so a lower form with less would have been missed. Zero-point motion and the entropy of vibrations are left out.", "An element's sites are numbered in the order in which the structure lists them."], "caution": "Some of these results are doubtful; see the notes after them.", "structure": {"cell": {"a": 2.455, "c": 6.679}, "sites": [["C", "2b", 0, 0, 0.25], ["C", "2c", "1/3", "2/3", 0.25]], "relaxed_in": "r²SCAN+rVV10", "starting_structure": "a measured one from the Crystallography Open Database"}, "values": {"replaces": "C", "site": ["C", "2c", "1/3", "2/3", 0.25], "heat_of_solution_from_its_element_eV": 5.05, "heat_of_solution_at_saturation_eV": 5.05, "change_of_volume_Å3_per_solute_atom": 5.3, "strongest_binding_with_a_neighbouring_vacancy_eV": 6.54}, "ground_state": {"method": "r²SCAN+rVV10", "program": "dft", "energy_above_hull_meV_per_atom": 0, "magnetic_order": "none"}, "notes_on_the_results": {"notes": ["Its heat of solution on C2 is 5.05 eV, counted from fcc Rh (space group Fm-3m). It would be 5.12 eV on C1. None of the compounds of Rh that were calculated would form first, so the heat at saturation is the same. The higher that is, the less dissolves.", "Relaxing moves the nearest atoms: 3 C by 0.13 Å outwards on average. By the cell's stress and the host's bulk modulus, each atom of Rh would swell the crystal by 5.3 Å³, or 61% of a mean atom's volume. For the fixed cell's strain, 0.02 eV has been taken off its energy there. For so large a misfit, larger cells changed the heats by up to 0.2 eV in our tests. The Rh has next to no moment.", "Its binding energy with a vacancy of C1 at 1.42 Å is 6.54 eV, so they attract. There the Rh moves 0.68 Å towards the empty site, which is 48% of the way. That is counted from the solute and the vacancy in cells of their own, with every cell corrected for its strain.", "The whole cell has a net moment of 0.7 μB. The heat is that of this magnetic state, though a real metal may screen such moments, and the functional may overstate them.", "Only the neutral solute was calculated. The host's bands only touch or overlap slightly, so the real crystal may have a gap, and a charged solute may then cost less.", "The remaining notes are on the crystal's structure and ground state.", "The ground state's bands, in r²SCAN+rVV10, touch or overlap only slightly, and that functional can close a real gap."]}, "run_times": {"this_property": ["Choice of a supercell: 2 s on 16 vCPUs (Intel Xeon).", "r²SCAN+rVV10 single point, 10 runs: from 12 s (4 atoms, 4,800 k-points) to 8.2 min (80 atoms, 240 k-points, spin-polarised) on 16 vCPUs (AMD EPYC), summing to 29 min.", "r²SCAN+rVV10 relaxation in a fixed cell, 11 runs (3×3×3 k-mesh): from 31 s (80 atoms, 4 steps) to 1.8 min (79 atoms, 17 steps) on 16 vCPUs (AMD EPYC), summing to 12 min.", "Together these used 11 vCPU-hours.", "Its runs, timed or not, include those on the perfect crystal, but not any shared ones behind its elements' energies and its competing phases."]}}